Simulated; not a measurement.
{"formula": "Ti2FePdBi2", "space_group": "I-42d", "property": "band gap and magnetic moments under pressure", "method": {"name": "r²SCAN, from cells of slightly less and more volume with the shape and atoms relaxed, at 0 K", "program": "dft", "known_error": "In our tests of r²SCAN on nine mostly stiff crystals without moments, the gap's dE/d ln V was on average 1.0 eV from the measured one and its dE/dP 7 meV per GPa, though a soft crystal's error per GPa can be many times that, and those tests say nothing of a magnet's slopes."}, "notes": ["The slopes leave out spin–orbit coupling, which can change them.", "The remaining notes are on the crystal's structure and ground state.", "r²SCAN puts the magnetic metals Cr, Fe and Co too low in energy beside many of their compounds, so one that has been made can seem unstable, most of all where that element is among its competing phases.", "Without spin–orbit coupling, the gap in r²SCAN of a compound of Pb, Bi or Po can be far wider than the real one, as it is in PbTe and Bi₂Te₃.", "r²SCAN can choose the wrong magnetic order, or give one to a crystal that really has none."], "values": {"gap_slope_with_pressure_meV_per_GPa": 20.3, "gap_slope_with_log_volume_eV": -1.86, "least_direct_gap_slope_with_log_volume_eV": -2.92, "log_moment_slope_with_log_volume": 3.91, "hydrostatic_bulk_modulus_GPa": 91.7}, "structure": {"cell": {"a": 6.231, "c": 12.333}, "sites": [["Ti", "8d", 0.2357, 0.25, 0.125], ["Fe", "4a", 0, 0, 0], ["Pd", "4b", 0, 0, 0.5], ["Bi", "8d", 0.7611, 0.25, 0.125]], "relaxed_in": "r²SCAN", "starting_structure": "a calculated one from the Open Quantum Materials Database"}, "ground_state": {"method": "r²SCAN", "program": "dft", "energy_above_hull_meV_per_atom": 46, "band_gap_eV": 0.14, "band_gap_with_spin_orbit_eV": 0.13, "magnetic_order": "ferrimagnetic"}, "notes_on_the_results": {"notes": ["With 1% less and more volume (steps of 0.01 in ln V), and the shape and atoms relaxed, in the same magnetic order, the pressure changes by +0.94 and −0.90 GPa, which is a bulk modulus of 91.7 GPa. Each 1% of volume changes a by 0.33% and c by 0.34%.", "The r²SCAN gap changes by +20 meV when squeezed and by −17 meV when stretched, so dE/d ln V is −1.86 eV and dE/dP is 20.3 meV per GPa.", "The least direct gap changes by +30 meV when squeezed and by −28 meV when stretched, so its dE/d ln V is −2.92 eV and its dE/dP is 31.8 meV per GPa.", "The integral of the spin density's size, which is 0.71 μB per atom, changes by −4.03% when squeezed and by +3.79% when stretched, so d ln m/d ln V is 3.91."]}, "run_times": {"this_property": ["r²SCAN relaxation in a fixed cell, 5 runs (12 atoms, 144 k-points, spin-polarised): from 20 s (1 step) to 43 s (3 steps) on 16 vCPUs (Intel Xeon), summing to 2.5 min.", "r²SCAN single point with band energies, 3 runs (12 atoms, 144 k-points, spin-polarised): from 14 s (bands at 61 k-points) to 29 s (bands at 62 k-points) on 16 vCPUs, summing to 66 s.", "Together these used 58 vCPU-minutes."]}}